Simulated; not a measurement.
{"formula": "Rb2CePuS4", "space_group": "P2/m", "property": "magnetic ground state among collinear orders", "method": {"name": "r²SCAN+rVV10", "program": "dft", "known_error": "On compounds of Ce, Yb and the actinides in our tests, it told rightly whether a magnet has a net moment or is an antiferromagnet in 29 of 41, and gave moments to 30 of 43 that have no magnetic order."}, "notes": ["The moments are spins alone, and a site's is that within a sphere whose radius is about 0.4 of its atom's shortest bond.", "A label such as S2 counts that element's sites, in the structure's order.", "r²SCAN leaves the 4f electron of trivalent Ce at the Fermi level, which can make an insulator a metal. A partly filled 4f shell has several states in r²SCAN, and a calculation can end in one that is up to 0.1 eV per atom above the lowest.", "A partly filled 5f shell has several states in r²SCAN, and a calculation can end in one that is up to 0.1 eV per atom above the lowest, with another gap and another ranking of the magnetic orders.", "The moments on plutonium are the spins alone, without the orbital moment, which opposes the spin and is usually as large or larger. The real moments on plutonium, and their order, may be quite different, or they may vanish. With five 5f electrons plutonium's real moment is about 1 μB at most, and with six it is zero, so a larger spin here doesn't mean a larger real moment.", "r²SCAN puts the filled 5f levels of plutonium too high and the empty ones too low, so the real gap may be much wider than r²SCAN's.", "The moment on Ce is the spin alone, without the orbital moment, which opposes the spin and is usually larger."], "caution": "Some of these results are doubtful; see the notes after them.", "values": {"magnetic_order": "ferrimagnetic", "kind_of_order_is_decided_in_this_method": false, "net_moment_μB_per_formula_unit": 4.0, "magnetisation_T": 0.2, "site_moments_μB": {"Ce": -0.98, "Pu": 4.75, "S2": -0.04}}, "structure": {"cell": {"a": 7.302, "b": 4.195, "c": 7.96, "beta": 107.8}, "sites": [["Rb", "1a", 0, 0, 0], ["Rb", "1e", 0.5, 0.5, 0], ["Ce", "1f", 0, 0.5, 0.5], ["Pu", "1g", 0.5, 0, 0.5], ["S", "2m", 0.2364, 0, 0.6986], ["S", "2n", 0.272, 0.5, 0.3043]], "relaxed_in": "r²SCAN+rVV10", "starting_structure": "a calculated one from the Alexandria database"}, "ground_state": {"method": "r²SCAN+rVV10", "program": "dft", "energy_above_hull_meV_per_atom": 0}, "notes_on_the_results": {"notes": ["By their coarse meshes of k-points, the list's energies can be several meV off.", "The magnetic order is undecided, since the states that were compared may fill their orbitals differently. The values are for the one that ends lowest. Spins are parallel out to 4.19 Å, and opposed in all of the Ce–Pu pairs at 4.21 Å.", "This is the lowest state, but for one that is told of below, found from ten collinear starts. The list's distances and energies, per Ce or Pu atom, are from rougher runs with fewer k-points, on the structure relaxed from parallel spins. The lowest of them had no final run. Some spins of a parallel start turned over by themselves, so there is no relaxed parallel state to compare with. The list leaves out further states, from −95 up. In the list, the state at 0 is a metal.", "An earlier run with moments ended about 23 meV per atom below the ground state that is given, in a state of the electrons that the final runs didn't find again. So the crystal's energy is probably too high by about that, and the differences between its magnetic orders are in doubt.", "Its bands and formation energy have no values with spin–orbit coupling, since the further runs for that didn't find the crystal's gap again, even without the coupling.", "The sizes of their spin moments in μB with the coupling, and in brackets without it, are: Ce 0.97 (0.97), Pu 4.58 (4.74), net 3.86 (4.00) per formula unit."]}}